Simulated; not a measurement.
{"material": "amorphous C₆₂Si₃₈ at 2.324 g/cm³", "family": "covalent amorphous films", "design": {"base": "C", "second": "Si", "second_percent": 38, "third": null, "third_percent": 0, "fourth": null, "fourth_percent": 0, "packing": 86}, "nominal_atomic_percent": {"C": 62.0, "Si": 38.0}, "method": "One cell of this glass, which learned potentials quenched from the melt and DFT then relaxed. One cell's values scatter about the glass's. Springs hindered gas molecules from forming while it was hot, and where there is Si they also hinder any O from bonding to C or H. The density is an input. So fast a quench leaves far more dangling bonds than a real film has, and the composition may really crystallise or unmix. VASP then calculated the cells in r²SCAN+rVV10 at one k-point, without spin. A cell counts as relaxed if no force is over 0.15 eV/Å. A learned potential proposes how the ions follow a strain or a field, and directions in which it slides are pinned. That can leave one cell's modulus a fifth too high. The moduli are Voigt's averages, an upper bound. Neighbours are counted within 0.4 Å of the sum of their covalent radii but not across four-membered rings, and their means are over the atoms other than hydrogen. The mean bond length averages each kind of bond's median, and leaves out bonds to hydrogen. The formation energy is from the elements' crystals and molecules, whose runs had their own cutoff and k-meshes, with no correction. The electrons' responses are plain r²SCAN's. The spectrum is of independent electrons on a finer mesh, with the empty bands raised by HSE06's shift. The index is at 633 nm, from ε∞ in a finite field, with that spectrum's dispersion. A defect's absorption can pull a cell's index below √ε∞.", "check_against_measurements": {"summary": "Against measurements on deposited films, at their measured densities, this method's mean error, and its root-mean-square error in a change, were: Young's modulus 15% high and 31% (9 cases, and 4 with no value); index 31% high and 76% (10 cases, and 7 with no value); dielectric constant κ 4% low and 23% (13 cases, and 1 with no value). Over amorphous materials of all sorts, they were 1% high and 2% for 50 bond lengths, and 1% high and 13% for 53 coordination numbers. The index did no better than predicting no change. No formation energy or thermal conductivity was compared.", "properties": {"Young's modulus": {"bar": "missed, with an error in a change of 31%, against a bar of 22% and 143% for predicting no change", "least_change_taken_as_resolved": "37%"}, "dielectric constant κ": {"bar": "missed, with an error in a change of 23%, against a bar of 15% and 40% for predicting no change", "least_change_taken_as_resolved": "27%"}, "mean bond length": {"bar": "missed, with an error in a change of 2.7% among films, against a bar of 2% and 22% for predicting no change", "least_change_taken_as_resolved": "4%"}, "mean coordination number": {"bar": "missed, with an error in a change of 13% (15% among films), against a bar of 10% and 69% for predicting no change", "least_change_taken_as_resolved": "17%"}}, "failed": {"refractive index": "an error in a change of 76%, against a bar of 3.5% and 18% for predicting no change"}}, "atoms_in_the_cell": {"C": 62, "Si": 38}, "density_g_per_cm3": 2.324, "youngs_modulus_gpa": 186.287, "mean_coordination": 3.52, "mean_bond_length_angstrom": 1.819, "formation_energy_ev_per_atom": 0.449, "pressure_gpa": -3.675, "bulk_modulus_gpa": 108.934, "shear_modulus_gpa": 76.662, "failures": [], "structure_from_the_learned_potential": {"cubic_cell_side_angstrom": 10.899, "positions_angstrom": {"C": [[0.456, 5.439, 9.106], [4.934, 4.954, 0.247], [8.496, 2.58, 6.466], [0.257, 3.067, 2.56], [5.766, 6.854, 4.068], [3.506, 1.891, 7.151], [6.222, 8.308, 4.448], [4.285, 3.095, 9.609], [4.567, 4.29, 1.391], [10.241, 5.822, 0.818], [2.271, 9.966, 6.246], [1.006, 2.3, 9.102], [4.205, 2.882, 1.232], [5.545, 5.961, 5.152], [9.773, 8.897, 2.511], [1.513, 6.545, 6.511], [1.695, 9.903, 3.528], [10.754, 8.834, 5.382], [5.848, 6.93, 1.435], [1.022, 9.542, 0.478], [0.054, 1.744, 8.215], [7.755, 8.704, 4.258], [4.367, 4.383, 3.766], [5.123, 7.579, 7.053], [9.101, 3.518, 9.991], [3.279, 3.425, 3.891], [10.602, 1.007, 5.125], [0.642, 2.517, 10.574], [2.997, 10.589, 9.25], [5.48, 6.314, 2.699], [5.399, 5.194, 7.541], [5.597, 6.584, 9.737], [5.366, 6.263, 6.603], [5.513, 3.45, 5.67], [6.472, 0.278, 2.54], [6.265, 9.4, 9.299], [5.146, 9.429, 4.072], [8.726, 6.831, 6.371], [5.279, 5.393, 8.954], [7.835, 0.552, 2.209], [5.201, 4.605, 4.865], [8.548, 9.668, 7.273], [6.714, 8.151, 1.416], [6.496, 1.023, 8.267], [4.747, 5.051, 2.598], [5.467, 6.269, 0.241], [9.614, 0.801, 4.188], [9.804, 0.965, 8.824], [3.997, 0.915, 4.266], [0.951, 4.532, 5.187], [0.535, 3.895, 6.299], [4.838, 4.417, 9.854], [8.255, 3.466, 8.969], [1.251, 5.985, 5.296], [8.953, 9.555, 10.531], [10.355, 7.063, 0.26], [4.081, 2.318, 10.853], [5.867, 3.83, 7.115], [9.819, 3.478, 2.638], [0.413, 8.737, 8.526], [3.788, 10.54, 1.405], [8.367, 5.719, 6.732]], "Si": [[3.893, 2.372, 5.379], [1.989, 10.392, 1.753], [9.637, 9.933, 8.7], [1.602, 9.585, 9.732], [2.599, 3.101, 8.371], [0.378, 8.534, 3.58], [8.771, 10.218, 3.362], [5.576, 8.95, 6.031], [0.78, 10.449, 5.147], [1.529, 4.047, 3.5], [6.847, 10.152, 7.601], [8.94, 8.585, 5.854], [9.696, 5.453, 2.583], [3.476, 1.904, 2.662], [10.472, 2.331, 6.432], [5.165, 2.332, 8.067], [2.939, 0.174, 7.548], [1.299, 5.014, 7.609], [8.228, 0.297, 0.399], [3.99, 0.442, 10.672], [8.279, 7.707, 2.743], [7.323, 8.72, 10.634], [8.194, 1.751, 8.132], [1.23, 1.902, 1.444], [6.191, 0.255, 9.984], [5.336, 9.816, 2.134], [7.221, 2.269, 5.07], [0.103, 7.096, 9.44], [10.676, 4.435, 10.454], [9.761, 1.81, 10.501], [5.314, 8.008, 8.775], [10.27, 8.844, 0.765], [1.107, 8.384, 6.737], [5.809, 0.415, 4.226], [8.662, 2.072, 3.189], [3.284, 10.091, 4.548], [0.881, 6.309, 3.497], [7.794, 4.112, 7.317]]}}, "structure_relaxed_by_dft": {"cubic_cell_side_angstrom": 10.899, "positions_angstrom": {"C": [[0.528, 5.429, 9.115], [4.913, 4.978, 0.267], [8.509, 2.572, 6.474], [0.25, 3.088, 2.533], [5.744, 6.875, 4.087], [3.516, 1.902, 7.146], [6.2, 8.324, 4.459], [4.247, 3.128, 9.603], [4.53, 4.325, 1.418], [10.285, 5.793, 0.824], [2.284, 9.98, 6.228], [1.005, 2.308, 9.104], [4.176, 2.903, 1.241], [5.566, 5.962, 5.162], [9.761, 8.925, 2.48], [1.531, 6.553, 6.498], [1.698, 9.892, 3.503], [10.745, 8.822, 5.356], [5.82, 6.938, 1.467], [1.051, 9.434, 0.451], [0.06, 1.751, 8.21], [7.752, 8.705, 4.244], [4.344, 4.412, 3.803], [5.087, 7.569, 7.088], [9.119, 3.485, 10.03], [3.224, 3.466, 3.92], [10.576, 0.999, 5.12], [0.657, 2.502, 10.603], [2.996, 10.608, 9.239], [5.443, 6.345, 2.724], [5.431, 5.199, 7.547], [5.701, 6.6, 9.773], [5.376, 6.241, 6.613], [5.544, 3.436, 5.669], [6.497, 0.214, 2.523], [6.252, 9.409, 9.328], [5.163, 9.444, 4.044], [8.725, 6.806, 6.311], [5.338, 5.405, 8.972], [7.808, 0.563, 2.154], [5.224, 4.603, 4.865], [8.529, 9.641, 7.252], [6.686, 8.163, 1.418], [6.49, 1.004, 8.243], [4.705, 5.083, 2.622], [5.469, 6.274, 0.273], [9.59, 0.804, 4.192], [9.823, 0.929, 8.827], [3.984, 0.935, 4.22], [0.907, 4.565, 5.17], [0.505, 3.916, 6.291], [4.845, 4.444, 9.863], [8.274, 3.443, 8.987], [1.224, 6.006, 5.275], [8.935, 9.514, 10.487], [10.352, 7.041, 0.251], [4.042, 2.349, 10.866], [5.896, 3.825, 7.135], [9.829, 3.475, 2.672], [0.418, 8.735, 8.492], [3.808, 10.481, 1.36], [8.356, 5.701, 6.691]], "Si": [[3.876, 2.39, 5.373], [1.977, 10.364, 1.711], [9.648, 9.898, 8.68], [1.623, 9.559, 9.707], [2.616, 3.104, 8.379], [0.363, 8.543, 3.553], [8.764, 10.194, 3.373], [5.607, 8.912, 6.082], [0.781, 10.43, 5.127], [1.525, 4.133, 3.473], [6.844, 10.121, 7.646], [8.938, 8.569, 5.838], [9.684, 5.5, 2.588], [3.397, 1.951, 2.672], [10.462, 2.358, 6.432], [5.175, 2.337, 8.07], [2.917, 0.201, 7.544], [1.322, 5.011, 7.59], [8.236, 0.247, 0.339], [3.995, 0.461, 10.663], [8.27, 7.718, 2.71], [7.342, 8.49, 10.525], [8.19, 1.736, 8.142], [1.229, 1.79, 1.478], [6.194, 0.247, 9.962], [5.344, 9.719, 2.065], [7.182, 2.303, 5.106], [0.18, 7.09, 9.446], [10.694, 4.426, 10.446], [9.775, 1.79, 10.502], [5.267, 8.016, 8.802], [10.261, 8.818, 0.728], [1.124, 8.386, 6.712], [5.779, 0.424, 4.227], [8.586, 2.082, 3.201], [3.288, 10.088, 4.519], [0.903, 6.351, 3.455], [7.811, 4.112, 7.344]]}}, "run_times": ["melt and quenches on learned NEPs in LAMMPS, and an anneal on PET-MAD-S 1.6, 6 runs (100 atoms): 4,830 to 4,918 s each on 4 vCPUs (AMD EPYC).", "r²SCAN+rVV10 relaxation in VASP, 5 runs (100 atoms): 391 to 932 s each on 16 vCPUs (AMD EPYC, Intel Xeon).", "a step, with no result, 3 runs: 39 to 125 s each on 16 vCPUs (AMD EPYC, Intel Xeon).", "r²SCAN+rVV10 elastic constants in VASP, 5 runs (100 atoms): 705 to 1,085 s each on 16 vCPUs (AMD EPYC, Intel Xeon).", "HSE06 levels in VASP, 3 runs (100 atoms): 65 to 105 s each on 16 vCPUs (AMD EPYC, Intel Xeon).", "r²SCAN optical spectrum in VASP, 3 runs (100 atoms): 368 to 696 s each on 16 vCPUs (AMD EPYC, Intel Xeon)."]}